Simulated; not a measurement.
{"material": "amorphous SiO₂/largely crystalline HfO₂ with an oxide layer of 75% Ac and 25% Pm", "family": "dipole layers between amorphous silica and largely crystalline hafnia", "design": {"dopant": "Ac", "codopant": "Pm", "share": 25}, "added_cations_1e14_per_cm2": {"Ac": 5.44, "Pm": 1.81}, "method": "Learned potentials made this structure. NEP89 quenched the two films, and PET-MAD relaxed them, and then, with every mass set to 25 u, melted the middle of the stack at 5000 K, held it at 3200 K for 4.5 ps, cooled it to 1400 K in 9 ps and then to 100 K, and relaxed it. r²SCAN in our DFT code at 500 eV (PAW, Γ point, dipole correction) then relaxed it for up to 12 steps, towards 0.12 eV/Å. Atoms tagged 0 stayed where the potentials put them, and those tagged 2 moved as one body. The undoped stacks' and crystalline oxides' values were calculated beforehand in our DFT code, with the same PAW files. A threshold shift is the vacuum step of a blank, which is the same stack with a layer of HfO₂, less this stack's. The learned potential is poor for open 4f shells, so it melted La in place of Pm, and only the DFT relaxation tells the two apart. There Pm is trivalent, with its 4f electrons held in the core, so their levels are left out of the gap.", "check_against_measurements": "This method missed its check: for six elements, differences between mean shifts were 0.32 V off, where 0.25 was allowed and predicting no change gives 0.44. That supports a large change's direction, and not its size. The other quantities are unchecked. No measured shift was compared for Ac. No measured shift was compared for Pm.", "limits": "There is no silicon channel, gate metal or fixed charge, and the layer was put at the interface by hand. The potentials have no explicit long-range electrostatics. PET-MAD's energies favour large dipoles more than r²SCAN's do, so it probably exaggerates differences between layers. The slab's free faces can set its gap. The melt's height is fixed by an assumed volume for each oxide, which the added thickness mostly repeats.", "note": "This is one small glass. Its step scatters from glass to glass by 0.6 to 1.2 V, depending on the layer, so only the mean of many is a prediction. A state's shares are as our DFT code divides it among the atoms, and another division would give other shares.", "caution": "Some of these results are doubtful; see the notes after them.", "zero_of_the_shifts": "The blank only adds HfO₂ to HfO₂, which should shift nothing, yet its vacuum step lies 0.26 ± 0.05 V from that of the stack with no layer, for an unknown cause. So the zero of these shifts is unsure by about that much, and those from the blank were mostly more negative than the measured ones.", "threshold_shift_of_all_cells_V": {"mean": -0.536, "standard_error": 0.059, "cells": 127, "mean_from_the_stack_with_no_layer": -0.267}, "r2SCAN": {"vacuum_step_hafnia_less_silica_eV": -1.434, "slab_gap_eV": 3.996, "highest_filled_state_shares": {"O": 0.95, "Si": 0.03, "Hf": 0.0, "Ac": 0.0, "Pm": 0.01}, "lowest_empty_state_shares": {"O": 0.45, "Si": 0.0, "Hf": 0.53, "Ac": 0.01, "Pm": 0.0}, "threshold_shift_V": -0.086, "largest_force_left_eV_per_angstrom": 0.098, "dopants": {"Ac": {"effective_coordination_number": 6.18, "oxygen_bond_angstrom": 2.582, "share_of_its_oxygens_on_Si": 0.36, "share_of_its_oxygens_on_Hf": 0.75}, "Pm": {"effective_coordination_number": 4.16, "oxygen_bond_angstrom": 2.305, "share_of_its_oxygens_on_Si": 0.89, "share_of_its_oxygens_on_Hf": 0.22}}, "Si_O_Si_bridges": 41, "oxygens_on_one_Si": 14, "O_O_bonds": 0}, "structure_from_the_learned_potentials": {"cell_angstrom": [10.5, 10.5, 30.0], "elements": "O Si O Si O O O Si O O Si Si O O Si Si O Si O Si O O O O O O Si O O Si Si O Si O O O O O O O O O Si O Si Si Si Si O O O O O O O O Si Si O O O O Si Si O O Si O O O O Si O O Hf O Hf O O O O O O O Hf Hf O Hf O O O O O O O O O O O Hf O Hf O O O Hf Hf O Hf O Hf O O O O Hf O O O O O Hf Hf Hf O Hf O Hf O O O O O Hf Hf O Hf Hf Hf O Hf O Hf O Ac Pm O O Ac O O O O O O Pm O Ac O O Ac Ac O Ac", "tags": "10011010111001110001011000111001110010000001100101111000100010110011111012112111111111122212211122222221211122212221212122211111222121122221112211111111111111111111", "positions_angstrom": [[8.089, 2.492, 11.594], [8.084, 5.656, 6.634], [2.458, 1.23, 7.83], [10.468, 7.421, 14.666], [3.872, 6.044, 10.023], [4.621, 7.228, 5.539], [2.377, 3.089, 9.913], [8.967, 0.831, 7.218], [3.754, 7.152, 12.517], [6.036, 8.088, 10.436], [7.425, 7.638, 14.126], [7.81, 8.662, 6.835], [7.625, 8.585, 8.468], [7.995, 0.389, 13.093], [2.924, 6.418, 11.362], [6.704, 9.318, 9.587], [8.011, 5.58, 8.262], [2.859, 3.557, 5.801], [8.404, 7.239, 6.307], [9.431, 3.405, 11.441], [5.014, 1.647, 7.276], [0.207, 2.364, 11.492], [6.126, 0.662, 16.263], [6.356, 9.006, 6.203], [0.539, 3.223, 7.998], [4.599, 8.04, 8.002], [1.714, 2.015, 10.972], [9.346, 4.338, 10.143], [9.933, 4.406, 12.653], [5.016, 5.669, 5.953], [3.93, 6.607, 8.428], [7.38, 10.396, 10.616], [1.219, 7.413, 9.22], [2.14, 5.084, 12.018], [9.648, 1.973, 6.269], [4.716, 5.544, 7.53], [10.059, 9.944, 11.146], [10.43, 6.488, 8.986], [6.643, 5.344, 5.869], [5.637, 10.237, 8.792], [2.336, 6.854, 8.186], [2.965, 3.714, 7.412], [6.07, 1.26, 8.423], [2.807, 1.965, 12.115], [6.824, 6.827, 11.181], [10.417, 3.417, 6.479], [4.815, 8.59, 6.473], [0.943, 4.813, 13.147], [9.85, 0.458, 8.512], [3.789, 8.369, 15.115], [5.687, 1.239, 12.21], [9.04, 7.856, 13.934], [1.73, 7.308, 10.764], [3.967, 4.629, 5.206], [7.546, 1.38, 7.776], [0.984, 8.976, 9.078], [7.247, 1.032, 11.818], [3.644, 0.997, 6.688], [3.87, 9.921, 6.258], [9.304, 4.615, 6.249], [1.523, 0.683, 10.131], [1.226, 3.705, 5.497], [9.041, 5.805, 9.494], [7.166, 9.997, 15.926], [8.76, 9.914, 6.43], [3.258, 1.998, 5.441], [0.231, 10.255, 9.714], [6.225, 5.377, 11.234], [5.928, 2.286, 9.631], [6.947, 9.018, 17.281], [10.142, 2.097, 18.811], [2.073, 2.758, 8.364], [8.78, 2.656, 21.13], [3.3, 9.136, 22.972], [9.041, 3.769, 19.11], [2.205, 5.508, 16.429], [1.548, 8.022, 23.258], [8.541, 0.303, 20.161], [10.056, 6.95, 16.145], [3.664, 0.036, 17.218], [0.118, 4.826, 18.307], [8.858, 5.335, 20.418], [6.514, 6.588, 19.425], [5.105, 2.332, 21.202], [1.032, 6.51, 17.618], [4.435, 6.197, 19.042], [4.82, 5.188, 20.688], [10.298, 0.109, 24.361], [8.547, 4.207, 24.787], [5.046, 4.206, 24.794], [6.699, 9.042, 14.646], [8.55, 1.401, 24.736], [1.55, 9.461, 24.785], [8.555, 7.996, 21.214], [6.906, 6.49, 15.1], [4.394, 8.206, 18.858], [10.297, 9.137, 22.972], [8.547, 9.459, 24.787], [5.047, 6.65, 24.737], [3.299, 5.356, 24.363], [10.295, 1.36, 22.776], [3.3, 0.106, 24.364], [1.545, 6.651, 24.73], [6.948, 3.553, 19.788], [1.544, 1.402, 24.733], [2.376, 8.818, 19.52], [10.304, 1.175, 20.698], [4.5, 3.889, 13.512], [6.798, 0.107, 24.363], [3.3, 3.887, 22.972], [8.546, 2.771, 23.261], [8.723, 10.299, 15.738], [6.794, 3.888, 22.973], [3.3, 1.36, 22.781], [5.048, 9.458, 24.79], [2.447, 9.775, 15.849], [6.792, 6.61, 22.781], [0.766, 6.248, 13.887], [6.795, 9.138, 22.971], [1.616, 8.63, 17.56], [10.298, 6.609, 22.777], [8.546, 8.022, 23.261], [6.796, 5.356, 24.365], [10.032, 7.011, 20.659], [1.514, 2.368, 21.089], [7.019, 1.631, 20.655], [3.731, 10.327, 19.957], [3.243, 2.518, 14.076], [1.551, 4.209, 24.787], [3.299, 6.61, 22.779], [5.051, 1.401, 24.739], [9.925, 7.552, 18.726], [8.549, 6.648, 24.731], [6.758, 5.355, 20.921], [5.214, 9.933, 18.157], [10.299, 3.885, 22.972], [5.048, 8.02, 23.262], [1.55, 2.771, 23.259], [10.299, 5.357, 24.36], [7.984, 4.072, 17.476], [3.352, 1.699, 20.527], [1.359, 8.01, 21.064], [5.047, 2.77, 23.264], [6.796, 1.362, 22.779], [9.884, 10.047, 17.825], [4.929, 3.513, 11.129], [5.091, 5.422, 17.331], [1.534, 3.649, 14.133], [4.091, 5.941, 15.0], [6.095, 0.985, 19.0], [8.353, 6.767, 10.618], [0.842, 8.784, 14.656], [3.192, 0.43, 14.302], [3.436, 2.731, 18.829], [0.996, 10.365, 19.712], [10.064, 10.46, 13.325], [2.414, 6.607, 19.117], [7.765, 6.49, 17.372], [1.032, 0.719, 16.326], [3.671, 2.938, 15.968], [1.641, 2.965, 17.268], [5.612, 2.916, 17.436], [6.763, 7.532, 12.675], [4.659, 9.43, 13.08]]}, "structure_after_r2SCAN": {"cell_angstrom": [10.5, 10.5, 30.0], "elements": "O Si O Si O O O Si O O Si Si O O Si Si O Si O Si O O O O O O Si O O Si Si O Si O O O O O O O O O Si O Si Si Si Si O O O O O O O O Si Si O O O O Si Si O O Si O O O O Si O O Hf O Hf O O O O O O O Hf Hf O Hf O O O O O O O O O O O Hf O Hf O O O Hf Hf O Hf O Hf O O O O Hf O O O O O Hf Hf Hf O Hf O Hf O O O O O Hf Hf O Hf Hf Hf O Hf O Hf O Ac Pm O O Ac O O O O O O Pm O Ac O O Ac Ac O Ac", "tags": "10011010111001110001011000111001110010000001100101111000100010110011111012112111111111122212211122222221211122212221212122211111222121122221112211111111111111111111", "positions_angstrom": [[8.241, 2.502, 11.668], [8.084, 5.656, 6.634], [2.458, 1.23, 7.83], [10.799, 7.442, 14.626], [3.911, 6.033, 9.998], [4.621, 7.228, 5.539], [2.446, 3.07, 9.897], [8.967, 0.831, 7.218], [3.879, 7.148, 12.468], [6.119, 8.15, 10.529], [7.737, 7.516, 14.128], [7.81, 8.662, 6.835], [7.625, 8.585, 8.468], [7.947, 0.304, 13.078], [2.998, 6.423, 11.359], [6.741, 9.357, 9.602], [8.011, 5.58, 8.262], [2.859, 3.557, 5.801], [8.404, 7.239, 6.307], [9.566, 3.425, 11.488], [5.014, 1.647, 7.276], [0.325, 2.379, 11.471], [6.502, 0.543, 16.303], [6.356, 9.006, 6.203], [0.539, 3.223, 7.998], [4.599, 8.04, 8.002], [1.812, 1.982, 10.97], [9.393, 4.352, 10.184], [10.126, 4.4, 12.698], [5.016, 5.669, 5.953], [3.93, 6.607, 8.428], [7.4, 10.482, 10.586], [1.224, 7.41, 9.234], [2.282, 5.037, 11.964], [9.648, 1.973, 6.269], [4.716, 5.544, 7.53], [10.075, 9.956, 11.138], [10.43, 6.488, 8.986], [6.643, 5.344, 5.869], [5.637, 10.237, 8.792], [2.336, 6.854, 8.186], [2.965, 3.714, 7.412], [6.07, 1.26, 8.423], [2.934, 1.923, 12.079], [6.888, 6.817, 11.187], [10.417, 3.417, 6.479], [4.815, 8.59, 6.473], [1.168, 4.758, 13.168], [9.85, 0.458, 8.512], [4.096, 8.324, 15.058], [5.771, 1.426, 12.197], [9.343, 7.833, 13.869], [1.762, 7.278, 10.767], [3.967, 4.629, 5.206], [7.546, 1.38, 7.776], [0.984, 8.976, 9.078], [7.314, 1.109, 11.827], [3.644, 0.997, 6.688], [3.87, 9.921, 6.258], [9.304, 4.615, 6.249], [1.565, 0.665, 10.115], [1.226, 3.705, 5.497], [9.058, 5.791, 9.497], [7.541, 9.881, 15.941], [8.76, 9.914, 6.43], [3.258, 1.998, 5.441], [0.246, 10.264, 9.714], [6.259, 5.385, 11.137], [5.945, 2.308, 9.603], [7.425, 8.945, 17.329], [10.703, 2.084, 18.855], [2.073, 2.758, 8.364], [9.329, 2.592, 21.177], [3.877, 9.052, 23.006], [9.552, 3.719, 19.132], [2.583, 5.468, 16.365], [2.125, 7.938, 23.291], [9.063, 0.282, 20.139], [10.451, 7.039, 16.145], [4.07, -0.083, 17.236], [0.55, 4.828, 18.286], [9.36, 5.289, 20.442], [7.001, 6.536, 19.481], [5.653, 2.273, 21.256], [1.483, 6.502, 17.578], [4.926, 6.155, 19.08], [5.323, 5.126, 20.728], [10.876, 0.025, 24.394], [9.124, 4.122, 24.82], [5.623, 4.122, 24.828], [7.02, 8.883, 14.72], [9.127, 1.316, 24.769], [2.128, 9.376, 24.818], [9.151, 7.943, 21.266], [7.374, 6.319, 15.102], [4.893, 8.171, 18.936], [10.875, 9.052, 23.005], [9.124, 9.374, 24.82], [5.625, 6.565, 24.77], [3.877, 5.272, 24.396], [10.872, 1.275, 22.809], [3.877, 0.021, 24.397], [2.122, 6.566, 24.763], [7.476, 3.486, 19.832], [2.121, 1.318, 24.766], [2.849, 8.774, 19.485], [10.848, 1.127, 20.702], [4.692, 3.915, 13.325], [7.376, 0.023, 24.396], [3.878, 3.802, 23.005], [9.124, 2.687, 23.294], [9.077, 10.235, 15.652], [7.371, 3.803, 23.007], [3.877, 1.275, 22.814], [5.626, 9.373, 24.823], [2.831, 9.763, 15.82], [7.37, 6.526, 22.814], [1.03, 6.209, 13.89], [7.373, 9.054, 23.004], [2.052, 8.59, 17.525], [10.875, 6.524, 22.81], [9.124, 7.938, 23.294], [7.374, 5.271, 24.398], [10.591, 6.933, 20.672], [2.076, 2.29, 21.132], [7.544, 1.579, 20.664], [4.186, 10.306, 19.96], [3.562, 2.491, 13.995], [2.128, 4.124, 24.82], [3.877, 6.526, 22.812], [5.629, 1.316, 24.772], [10.425, 7.515, 18.77], [9.127, 6.563, 24.764], [7.262, 5.274, 20.942], [5.655, 9.901, 18.178], [10.876, 3.8, 23.005], [5.625, 7.935, 23.295], [2.127, 2.686, 23.293], [10.876, 5.272, 24.393], [8.466, 3.959, 17.508], [3.911, 1.684, 20.519], [1.936, 7.93, 21.088], [5.624, 2.685, 23.297], [7.374, 1.277, 22.812], [10.307, 9.971, 17.812], [4.946, 3.571, 11.053], [5.559, 5.39, 17.376], [1.807, 3.594, 14.118], [4.481, 5.87, 14.942], [6.55, 0.944, 19.038], [8.405, 6.782, 10.606], [1.129, 8.826, 14.546], [3.572, 0.433, 14.304], [3.959, 2.68, 18.814], [1.434, 10.251, 19.731], [10.023, 10.26, 13.333], [2.896, 6.572, 19.051], [8.24, 6.405, 17.402], [1.429, 0.686, 16.349], [4.123, 2.991, 15.846], [2.094, 2.944, 17.228], [6.086, 2.862, 17.398], [6.95, 7.404, 12.731], [5.002, 9.415, 13.058]]}, "notes_on_the_results": {"known_limit": "Where our DFT code holds a lanthanide's 4f shell in the core, it uses pslibrary's PAW files with an added f projector. That projector was set by agreement with VASP, so a repeat in VASP isn't wholly independent. "}, "run_times": ["melt and quench of 2 cells with the learned potential PET-MAD, 64 runs (164 atoms): 2,032 to 6,404 s each on 4 vCPUs (AMD EPYC, Intel Xeon).", "r²SCAN relaxation in our DFT code, 127 runs (164 atoms): 385 to 2,608 s each on 16 vCPUs (AMD EPYC, Intel Xeon).", "HSE06 single point in our DFT code, 4 runs (164 atoms): 927 to 1,540 s each on 16 vCPUs (AMD EPYC)."]}